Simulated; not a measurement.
{"formula": "Ca3U2PuN6", "space_group": "C2/m", "property": "Bader charges", "method": {"name": "r²SCAN, with Bader's analysis of the density", "program": "our DFT code", "known_error": "In our tests on over 100 crystals, our DFT code's and VASP's mean charges of an element differed by 0.01 e in the median, and by about 0.3 e at most, in perchlorates, where our DFT code's match a calculation with all the electrons."}, "notes": ["A Bader charge is not an oxidation state: in a salt it's usually smaller, and in an alloy it also counts how the atoms share the space.", "Our own script averages the atoms' charges, and gives any maximum of the density on a bond between two like atoms of a non-metal or metalloid to those atoms.", "Electrons between the atoms, as in an electride, count as an atom's unless the density has a maximum there.", "The values leave out spin–orbit coupling.", "The remaining notes are on the crystal's structure and ground state.", "A partly filled 5f shell has several states in r²SCAN, and a calculation can end in one that is up to 0.1 eV per atom above the lowest, with another gap and another ranking of the magnetic orders. In our tests, r²SCAN's volumes for metals with moments on uranium, plutonium or americium ran from 6% too small to 15% too large. In our tests against measurement, r²SCAN bound U₂N₃ too strongly, by 0.12 to 0.15 eV per atom, though it had UN's formation energy right.", "The ground state's moments on uranium and plutonium are the spins alone, without the orbital moments that spin–orbit coupling brings. The real moments on uranium and plutonium, and their order, may be quite different, and in many such metals they vanish.", "r²SCAN can give a metal moments that are too large, or that the real one lacks, and can choose the wrong order."], "caution": "The crystal's structure or ground state is in some doubt; see the notes after the results.", "values": {"mean_charges_e": {"Ca": 1.44, "U": 2.2, "Pu": 1.8, "N": -1.76}, "mean_basin_volumes_Å3": {"Ca": 12.6, "U": 17.0, "Pu": 18.1, "N": 15.5}}, "structure": {"cell": {"a": 15.158, "b": 3.524, "c": 7.025, "beta": 102.64}, "sites": [["Ca", "2a", 0, 0, 0], ["Ca", "4i", 0.3337, 0, 0.6656], ["U", "4i", 0.3342, 0, 0.1694], ["Pu", "2c", 0, 0, 0.5], ["N", "4i", 0.164, 0, 0.6078], ["N", "4i", 0.1769, 0, 0.0652], ["N", "4i", 0.4864, 0, 0.2512]], "relaxed_in": "r²SCAN", "starting_structure": "a calculated one from the Alexandria database"}, "ground_state": {"method": "r²SCAN", "program": "our DFT code", "energy_above_hull_meV_per_atom": 44, "magnetic_order": "ferromagnetic"}, "notes_on_the_results": {"notes": ["The remaining notes are on the crystal's structure and ground state.", "DFT can miss strong correlation in the 5f bands of uranium and plutonium, so the real states at the Fermi level may be quite different.", "Spin–orbit coupling takes the ground state's density of states at the Fermi level from 0.36 to 0.49 per eV per atom."]}, "run_times": {"this_property": ["Our DFT code, r²SCAN single point with Bader charges (12 atoms, 576 k-points, spin-polarised): 6.2 min on 16 vCPUs (Intel Xeon)."]}}